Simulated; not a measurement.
{"formula": "CsMnSb", "space_group": "P4/nmm", "property": "electronic permittivity and Born charges", "method": {"name": "HSE06 perturbation theory, with the ions held, on the structure from r²SCAN+rVV10, in its magnetic order", "program": "dft", "known_error": "In our tests of HSE06 on 15 magnetic insulators, beside four in which it gave no value or didn't finish, the electronic permittivity was typically 6% from the measured one, and no crystal's mean error was much over 10%, except in two compounds of Eu, whose values were 20 and 51% too high."}, "notes": ["The indices and the reflectance, at normal incidence, hold well below the gap and above the vibrations, and the polarisability is by Clausius and Mossotti's relation. A single permittivity is a mean over directions, and the single index and the reflectance follow from the mean electronic permittivity. The principal indices are listed lowest first, and the birefringence is their spread.", "Tensors have x along a and y in the plane of a and b, and a Born tensor is that of the atom at its site's listed position, with a row for each direction of the field.", "The structure's stability wasn't tested in HSE06.", "The values leave out spin–orbit coupling.", "The remaining notes are on the crystal's structure and ground state.", "Without a U, the gap in r²SCAN+rVV10 of a compound with moments on an open d shell can be several times too narrow.", "With spin–orbit coupling a gap in r²SCAN+rVV10 is usually too narrow, so it needn't be nearer the real one than the gap without.", "r²SCAN+rVV10 can choose the wrong magnetic order, or give one to a crystal that really has none."], "caution": "Some of these results are doubtful; see the notes after them.", "structure": {"origin_choice": 2, "cell": {"a": 4.726, "c": 8.914}, "sites": [["Cs", "2c", 0.25, 0.25, 0.358], ["Mn", "2a", 0.75, 0.25, 0], ["Sb", "2c", 0.25, 0.25, 0.8306]], "relaxed_in": "r²SCAN+rVV10", "starting_structure": "a calculated one from the Materials Project"}, "values": {"electronic_permittivity": 7.36, "refractive_index": 2.71, "principal_refractive_indices": [2.39, 2.861, 2.861], "birefringence": 0.471, "reflectance_below_the_gap": 0.213, "electronic_polarisability_Å3_per_formula_unit": 16.2, "electronic_permittivity_tensor": [[8.19, 0, 0], [0, 8.19, 0], [0, 0, 5.71]], "born_charges_e": [{"site": "Cs", "mean": 1.21, "tensor": [[1.13, 0, 0], [0, 1.13, 0], [0, 0, 1.36]]}, {"site": "Mn", "mean": 1.34, "tensor": [[1.83, 0, 0], [0, 1.83, 0], [0, 0, 0.37]]}, {"site": "Sb", "mean": -2.55, "tensor": [[-2.96, 0, 0], [0, -2.96, 0], [0, 0, -1.74]]}]}, "ground_state": {"method": "r²SCAN+rVV10", "program": "dft", "energy_above_hull_meV_per_atom": 0, "magnetic_order": "antiferromagnetic"}, "notes_on_the_results": {"notes": ["Those differ slightly, which adds to the error of any difference between the runs, and can by itself fail a check.", "The field's first k-mesh was too coarse, so HSE06's response is from a finer one.", "Where the gap without exact exchange is narrow or closed, as it is here, HSE06's electronic permittivity can be far off."]}, "run_times": {"this_property": ["HSE06 single point (12 atoms, 32 k-points, spin-polarised): 1.7 min on 16 vCPUs (Intel Xeon).", "HSE06 DFPT permittivity and Born charges with their ground state (12 atoms, 32 k-points, spin-polarised): 24 min on 32 vCPUs (Intel Xeon).", "PBEsol+U single point, 2 runs (12 atoms, spin-polarised): 14 s (32 k-points) and 23 s (128 k-points) on 4 vCPUs (Intel Xeon).", "PBEsol+U single point with band energies (12 atoms, 128 k-points, bands at 44 k-points, spin-polarised): 34 s on 16 vCPUs (Intel Xeon).", "PBEsol+U single point with band energies, 3 runs (12 atoms, 128 k-points, spin-polarised): from 25 s (bands at 4 k-points) to 28 s (bands at 3 k-points) on 4 vCPUs (Intel Xeon), summing to 80 s.", "HSE06 DFPT permittivity and Born charges with their ground state (12 atoms, 98 k-points, further k-points of its own for the field's response, spin-polarised): 30 min on 32 vCPUs (Intel Xeon).", "Together these used 29 vCPU-hours."]}}